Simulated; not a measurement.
{"formula": "Mo4AlGeC2", "space_group": "P-6m2", "property": "Bader charges", "method": {"name": "r²SCAN, with Bader's analysis of the density", "program": "our DFT code", "known_error": "In our tests on over 100 crystals, our DFT code's and VASP's mean charges of an element differed by 0.01 e in the median, and by about 0.3 e at most, in perchlorates, where our DFT code's match a calculation with all the electrons."}, "notes": ["Sites are numbered by element in the order of the structure's list, and are given only where an element's atoms differ by 0.05 e or more.", "A Bader charge is not an oxidation state: in a salt it's usually smaller, and in an alloy it also counts how the atoms share the space.", "Our own script averages the atoms' charges, and gives any maximum of the density on a bond between two like atoms of a non-metal or metalloid to those atoms.", "Electrons between the atoms, as in an electride, count as an atom's unless the density has a maximum there."], "values": {"mean_charges_e": {"Mo": 0.7, "Al": 0.59, "Ge": -0.46, "C": -1.46}, "charges_of_unlike_sites_e": {"Mo1": 0.95, "Mo2": 0.45}, "mean_basin_volumes_Å3": {"Mo": 14.5, "Al": 13.2, "Ge": 16.8, "C": 9.2}}, "structure": {"cell": {"a": 3.073, "c": 12.988}, "sites": [["Mo", "2g", 0, 0, 0.3452], ["Mo", "2h", "1/3", "2/3", 0.1667], ["Al", "1a", 0, 0, 0], ["Ge", "1d", "1/3", "2/3", 0.5], ["C", "2i", "2/3", "1/3", 0.2547]], "relaxed_in": "r²SCAN", "starting_structure": "a calculated one from the Open Quantum Materials Database"}, "ground_state": {"method": "r²SCAN", "program": "our DFT code", "energy_above_hull_meV_per_atom": 96, "magnetic_order": "none"}, "run_times": {"this_property": ["Our DFT code, r²SCAN single point with Bader charges (8 atoms, 1,024 k-points): 28 s on 4 vCPUs (AMD EPYC)."]}}